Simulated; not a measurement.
{"formula": "CaPdPt2O6", "space_group": "Cmmm", "property": "refractive index and optical absorption", "method": {"name": "r²SCAN by independent particles, moved to HSE06's gap, without excitons, local fields, phonons or spin–orbit coupling", "program": "dft", "known_error": "In our tests on 54 crystals with direct gaps over 1.2 eV, it missed the refractive index measured below the gap by 3% on average, while Abbe numbers were about a quarter too high, and absorption near the edge was often only half the measured."}, "notes": ["The onsets share the error of HSE06's gap. We have no test on such crystals, and in our tests on nine compounds of Pd, Pt or Ir without moments, none an oxide, fluoride or chloride, HSE06 missed the measured gap by 0.3 eV on average, either way.", "Coordinates of k are in the reciprocal axes of the conventional cell."], "caution": "Some of these results are doubtful; see the notes after them.", "structure": {"cell": {"a": 7.23, "b": 10.198, "c": 3.206}, "sites": [["Ca", "2a", 0, 0, 0], ["Pd", "2b", 0.5, 0, 0], ["Pt", "4f", 0.25, 0.25, 0.5], ["O", "4j", 0, 0.1631, 0.5], ["O", "8p", 0.2064, 0.3695, 0]], "relaxed_in": "r²SCAN", "starting_structure": "a guess, made by putting other elements into another crystal's structure, and relaxing or resizing it with learned potentials"}, "values": {"refractive_index_at_long_wavelengths": 2.72, "electronic_permittivity": 7.41, "refractive_index_at_589_nm": 3.03, "refractive_index_at_589_nm_by_polarisation": {"along a": 2.92, "along b": 2.96, "along c": 3.19}, "birefringence_at_long_wavelengths": 0.108, "birefringence_at_589_nm": 0.266, "abbe_number": null, "onset_of_direct_absorption_at_1_per_μm_eV": 2.24, "onset_above_band_gap_eV": 0.38, "onset_of_direct_absorption_at_10_per_μm_eV": 2.92, "direct_absorption_at_589_nm_per_μm": 0.41, "efficiency_of_an_ideal_solar_cell_0.5_μm_thick_by_direct_absorption_percent": 15.6}, "ground_state": {"method": "r²SCAN", "program": "dft", "energy_above_hull_meV_per_atom": 0, "magnetic_order": "none"}, "notes_on_the_results": {"notes": ["Every transition is moved up by 1.21 eV, which makes the least direct gap 1.85 eV, as in HSE06. That is also its band gap.", "The transition across r²SCAN's least direct gap, at the zone-boundary point k = (0, 1, 0.5), is forbidden or nearly so: its Kane energy 2|p|²/m is under 0.01 eV. No transition at that point up to 3.0 eV higher has a mean Kane energy of 1 eV.", "Direct absorption that is under 1 per μm, but can still matter in a thick piece, begins at the least direct gap of 1.85 eV.", "Some polarisation reaches 1 per μm at 2.16 eV, and at 2.45 eV all of them do, a spread of 0.29 eV. By axis, it is first reached at 2.45 eV along a, 2.16 eV along b and 2.18 eV along c. In between, the strongest absorption falls back to 1.2 per μm, at 2.44 eV.", "Up to 9 eV, the mean ε₂, smoothed, has peaks of 9.6 at 4.5 eV, 8.8 at 5.1 eV and 7.2 at 7.0 eV.", "Light of 589 nm lies above the direct gap, so the index there is the real part of a complex one, which we haven't tested and which can change fast with the wavelength. The mean index rises by 0.4405 from 656 to 486 nm, for an Abbe number of 4.6, which doesn't count, since the crystal absorbs at or near those wavelengths.", "Sunlight (AM1.5G) offers 18.1 mA/cm² above the band gap of 1.85 eV, of which a film 500 nm thick on a mirror, with no reflection at its front, absorbs 11.0. With only the radiative loss of a perfect absorber with that gap, a film's efficiency would be 15.6%. That is as uncertain as the absorption near the edge.", "The shift exceeds the gap that it corrects, so the strength of the absorption near the edge is uncertain. If p, d or f levels of Pt form a band edge, spin–orbit coupling mixes them, which can brighten a weak or forbidden transition, though not one that parity forbids, and can shrink the spread between polarisations.", "The remaining notes are on the crystal's structure and ground state.", "In our tests on compounds of Rh, Ir, Pd, Pt or Au with oxygen or a halogen, so narrow a gap in r²SCAN was typically 45 to 65% narrower than HSE06's, which may itself be too wide."]}, "run_times": {"this_property": ["HSE06 single point with band energies (10 atoms, 150 k-points, bands at 5 k-points): 20 s on 16 vCPUs (AMD EPYC).", "r²SCAN single point with independent-particle optics, 2 runs (10 atoms, 288 k-points): 17 s (1 k-point for the optics, 34 empty bands) and 6.2 min (48 empty bands) on 4 vCPUs (AMD EPYC).", "Together these used 31 vCPU-minutes."]}}